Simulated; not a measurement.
{"formula": "La(BF4)3", "space_group": "P6_3/m", "property": "band gap", "method": {"name": "HSE06, without phonons or spin–orbit coupling, but for the values that name the coupling", "program": "dft"}, "notes": ["HSE06's band edges were sought on its k-mesh, at points where the ground state's bands lie at or near their edges, and where its own levels pointed to a narrower gap. So a place that symmetry doesn't fix is usually taken from those bands, and is only rough.", "Coordinates of k are in the reciprocal axes of the conventional cell."], "values": {"band_gap_eV": 9.28, "gap_type": "indirect, but nearly direct", "valence_top_at": "near k = (0.47, 0, 0.38)", "conduction_bottom_at": "Γ", "least_direct_gap_eV": 9.29, "least_direct_gap_at": "near k = (0.5, 0, 0.36)", "band_gap_with_spin_orbit_eV": 9.2}, "structure": {"cell": {"a": 9.113, "c": 5.895}, "sites": [["La", "2c", "1/3", "2/3", 0.25], ["B", "6h", 0.3846, 0.0935, 0.25], ["F", "6h", 0.0243, 0.4698, 0.25], ["F", "6h", 0.2161, 0.0152, 0.25], ["F", "12i", 0.1996, 0.7421, 0.5563]], "relaxed_in": "r²SCAN", "starting_structure": "a guess, made by putting other elements into another crystal's structure, and relaxing or resizing it with learned potentials"}, "ground_state": {"method": "r²SCAN", "program": "dft", "energy_above_hull_meV_per_atom": 0, "band_gap_eV": 6.37, "magnetic_order": "none"}, "notes_on_the_results": {"notes": ["The gap with spin–orbit coupling is HSE06's, less the 0.08 eV that the coupling takes from the gap in r²SCAN on this structure."], "on_the_method": {"known_error": "In our tests on 19 halides to which it gave over 6 eV, HSE06 was 2 eV narrower than the measured gap on average."}}, "run_times": {"this_property": ["HSE06 single point with band energies (32 atoms, 16 k-points, bands at 4 k-points): 43 s on 16 vCPUs (AMD EPYC).", "r²SCAN+SOC single point with band energies (32 atoms, 36 k-points, with a search for the band edges over many further k-points): 19 s on 16 vCPUs (AMD EPYC).", "Together these used 17 vCPU-minutes.", "Of these, the runs added for a study of the band edges with spin–orbit coupling (methods run: r²SCAN+SOC) used 5.1 vCPU-minutes.", "A calculation may also rest on runs that weren't added for it."]}}